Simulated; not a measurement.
{"material": "NbAl₃ on c-BN(001)", "family": "contacts to nitride semiconductors", "design": {"semiconductor": "c-BN", "face": "(001)", "contact": "NbAl3"}, "name": "NbAl₃ on c-BN(001)", "semiconductor": "c-BN", "semiconductor_face": "(001)", "contact": "NbAl3", "contact_structure": "D0₂₂", "contact_space_group": "I4/mmm", "spin": "none, so any magnetic order is left out", "terminating_element": null, "segregated_element": null, "method": "Periodic cells of alternating semiconductor and contact, each with two interfaces and its own orientation of the contact, which takes the strain. The learned potential PET-MAD chose each cell's endings and arrangement. Our DFT code then relaxed all but the semiconductor's middle in r²SCAN (PAW, 480 eV). A barrier joins r²SCAN's Fermi level to the bulk's HSE06 band edges through the electrostatic potential in that middle, with spin–orbit coupling in the valence edge. It and the interface energy are means of the cell's two interfaces. The interface energy is against the bulk semiconductor and the strained contact, whose strain energy is the learned potential's, at the chemical potentials given, which are in the middle of any range that is left free, and against the pure element for any added atoms. That with no reservoir has each cell at the potentials that favour it least, of those that the two crystals allow. A relaxation has settled once its forces are under 0.12 eV/Å and the next step promises under 0.03 eV, or once they are under 0.35 eV/Å and two steps have gained under 0.03 eV.", "check_against_measurements": {"summary": "This method failed its comparison with measurements on such contacts. Against published electron barriers of 13 contacts on GaN and AlN, it was 1.16 eV off (root mean square), though studies of n-type and p-type layers differ by more than that among themselves. Within one study, the difference between two contacts was 1.00 eV off, which is worse than the 0.42 eV of predicting none. AlGaN₂, BN, most compounds and interface energies are unchecked. That comparison came before the search was made to favour stoichiometric faces, and a rerun of most of its cases was still worse than predicting none. The calculated gaps of GaN and AlN are 3.15 and 5.61 eV, against a measured 3.43 (Liu et al., MRS Proceedings) and 6.02 (Physical Review B 82, 075208, 2010). So these values are this method's, and aren't known to be a real contact's.", "properties": {}}, "notes": ["with one cell, the barrier is that of the arrangement found, and another search could give a different one", "every interface is clean and at 0 K; the search lets the outer 3 to 4 Å of each crystal mix, which for a reactive metal can take up most or all of the contact, as that may be only 11 Å thick", "the search is short and can miss the lowest arrangement, and the barriers have no image lowering or band bending", "the k-mesh is shifted to leave out the zone's centre, so states at a band's very edge aren't sampled; a negative barrier means that the Fermi level lies in the band, and its size is rough", "VASP supplied the band edges' small steps from the k-mesh to the true extrema, and the spin–orbit shift", "in choosing the cells, any more or less N than a stoichiometric face has was priced at whichever end of the semiconductor's range of chemical potentials favours it least"], "electron_barrier_eV": 3.31, "hole_barrier_eV": 2.47, "hse06_band_gap_eV": 5.78, "interface_energy_J_per_m2": 3.36, "interface_energy_with_no_reservoir_J_per_m2": 3.65, "values_are": "means over the cells", "cells_without_a_result": 0, "barrier_standard_error_eV": 0.27, "barrier_standard_error_is": "from the 0.27 eV by which such a contact's cells usually scatter", "chemical_potentials_against_the_elements_eV": {"B": -1.32, "N": -1.32, "Nb": -0.96, "Al": -0.32}, "cells": [{"contact_face": "(112)", "contact_strains_percent": [0.7, -5.8], "area_angstrom2": 26.1, "formula": "Al18B40N40Nb5", "electron_barrier_eV": 3.31, "hole_barrier_eV": 2.47, "interface_energy_J_per_m2": 3.36, "k_mesh": [6, 6, 1], "largest_force_eV_per_angstrom": 0.306, "relaxation_settled": true, "thickest_mixed_layer_angstrom": 0.0, "contact_atoms": 23, "contact_atoms_over_3.6_angstrom_from_the_semiconductors": 14, "structure_from_the_learned_potential": {"lattice_angstrom": [[5.11, 0.0, 0.0], [0.0, 5.11, 0.0], [-2.112, -1.742, 31.892]], "species": ["Al", "Al", "Nb", "Al", "Al", "Al", "Nb", "Al", "N", "N", "B", "B", "B", "B", "N", "N", "N", "N", "B", "B", "B", "B", "N", "N", "N", "N", "B", "B", "B", "B", "N", "N", "N", "N", "B", "B", "B", "B", "N", "N", "N", "N", "B", "B", "B", "B", "N", "N", "N", "N", "B", "B", "B", "B", "N", "N", "N", "N", "B", "B", "B", "B", "N", "N", "N", "N", "B", "B", "B", "B", "N", "N", "N", "N", "B", "B", "B", "B", "N", "N", "N", "N", "B", "B", "B", "B", "N", "N", "Al", "Al", "Al", "Al", "Nb", "Al", "Al", "Al", "Al", "Al", "Nb", "Al", "Al", "Al", "Nb"], "cartesian_positions_angstrom": [[1.143, 0.508, -13.628], [3.772, 4.308, -13.601], [3.716, 1.761, -13.643], [1.232, 3.077, -13.527], [0.104, 1.828, -11.504], [2.593, 0.409, -11.438], [0.008, 4.336, -11.195], [2.582, 3.079, -10.84], [2.547, 1.397, -9.872], [-0.004, 1.11, -9.844], [3.833, 1.268, -9.034], [1.266, 1.268, -9.033], [4.151, 3.845, -8.974], [0.953, 3.852, -8.969], [3.85, 2.572, -8.127], [1.256, 2.573, -8.129], [3.817, 5.089, -8.113], [1.284, 5.095, -8.111], [2.553, 2.577, -7.236], [2.553, 5.082, -7.22], [-0.006, 0.007, -7.195], [-0.002, 2.558, -7.19], [2.556, 1.28, -6.342], [5.104, 1.279, -6.311], [2.551, 3.827, -6.313], [0.001, 3.838, -6.305], [1.284, 1.28, -5.415], [3.823, 1.279, -5.416], [3.829, 3.833, -5.404], [1.279, 3.834, -5.403], [3.828, 0.006, -4.515], [3.831, 2.55, -4.513], [1.279, 2.556, -4.514], [1.282, 0.002, -4.513], [2.554, 2.554, -3.611], [2.556, 0.002, -3.61], [5.112, 2.551, -3.612], [5.11, 0.005, -3.614], [2.555, 3.832, -2.71], [2.555, 1.278, -2.71], [5.11, 3.832, -2.71], [5.11, 1.278, -2.71], [3.832, 1.278, -1.807], [3.832, 3.832, -1.807], [1.278, 1.278, -1.807], [1.278, 3.832, -1.807], [3.832, 2.555, -0.903], [3.832, 5.11, -0.903], [1.278, 2.555, -0.903], [1.278, 5.11, -0.903], [0.0, 0.0, 0.0], [0.0, 2.555, 0.0], [2.555, 0.0, 0.0], [2.555, 2.555, 0.0], [0.0, 1.278, 0.903], [0.0, 3.832, 0.903], [2.555, 1.278, 0.903], [2.555, 3.832, 0.903], [1.278, 3.832, 1.807], [1.278, 1.278, 1.807], [3.832, 3.832, 1.807], [3.832, 1.278, 1.807], [1.278, 5.11, 2.71], [1.278, 2.555, 2.71], [3.832, 5.11, 2.71], [3.832, 2.555, 2.71], [2.547, 2.553, 3.602], [2.549, 0.003, 3.598], [0.011, 2.548, 3.606], [0.006, 0.007, 3.602], [0.006, 3.836, 4.493], [2.548, 3.84, 4.503], [2.552, 1.271, 4.515], [0.006, 1.272, 4.528], [3.846, 3.841, 5.371], [1.262, 3.843, 5.397], [3.82, 1.267, 5.411], [1.295, 1.278, 5.441], [3.819, 2.567, 6.261], [1.258, 2.579, 6.309], [3.866, 5.095, 6.309], [1.289, 5.099, 6.366], [2.589, 4.762, 7.155], [2.547, 2.872, 7.146], [5.054, 2.564, 7.175], [0.043, 5.104, 7.32], [5.041, 1.322, 8.12], [5.049, 3.787, 8.15], [3.172, 1.25, 8.799], [3.334, 3.83, 9.017], [0.887, 2.536, 9.234], [2.325, 0.042, 11.169], [2.464, 2.593, 11.369], [4.933, 1.29, 11.418], [4.969, 3.859, 11.457], [3.853, 2.58, 13.706], [1.286, 3.86, 13.689], [1.282, 1.306, 13.678], [3.804, 0.027, 13.642], [0.175, 0.03, 15.961], [2.746, 1.302, 16.008], [2.719, 3.859, 15.979], [0.177, 2.585, 16.006]]}, "structure_relaxed_in_r2scan": {"lattice_angstrom": [[5.11, 0.0, 0.0], [0.0, 5.11, 0.0], [-2.17, -1.769, 31.937]], "species": ["Al", "Al", "Nb", "Al", "Al", "Al", "Nb", "Al", "N", "N", "B", "B", "B", "B", "N", "N", "N", "N", "B", "B", "B", "B", "N", "N", "N", "N", "B", "B", "B", "B", "N", "N", "N", "N", "B", "B", "B", "B", "N", "N", "N", "N", "B", "B", "B", "B", "N", "N", "N", "N", "B", "B", "B", "B", "N", "N", "N", "N", "B", "B", "B", "B", "N", "N", "N", "N", "B", "B", "B", "B", "N", "N", "N", "N", "B", "B", "B", "B", "N", "N", "N", "N", "B", "B", "B", "B", "N", "N", "Al", "Al", "Al", "Al", "Nb", "Al", "Al", "Al", "Al", "Al", "Nb", "Al", "Al", "Al", "Nb"], "cartesian_positions_angstrom": [[1.12, 0.548, -13.63], [3.762, 4.328, -13.592], [3.687, 1.776, -13.621], [1.209, 3.102, -13.49], [0.09, 1.846, -11.475], [2.556, 0.407, -11.442], [-0.01, 4.366, -11.16], [2.591, 3.041, -10.893], [2.548, 1.393, -9.881], [-0.008, 1.129, -9.837], [3.836, 1.264, -9.039], [1.262, 1.271, -9.04], [4.064, 3.834, -8.994], [1.033, 3.845, -8.988], [3.849, 2.575, -8.131], [1.259, 2.581, -8.132], [3.816, 5.078, -8.128], [1.291, 5.088, -8.124], [2.554, 2.575, -7.239], [2.555, 5.081, -7.228], [-0.003, -0.002, -7.213], [-0.001, 2.561, -7.215], [2.553, 1.278, -6.339], [5.108, 1.28, -6.328], [2.558, 3.828, -6.31], [0.006, 3.83, -6.311], [1.281, 1.287, -5.423], [3.824, 1.275, -5.423], [3.836, 3.828, -5.412], [1.283, 3.836, -5.406], [3.829, -0.001, -4.516], [3.833, 2.549, -4.514], [1.284, 2.556, -4.511], [1.277, 0.012, -4.517], [2.558, 2.554, -3.611], [2.552, 0.001, -3.613], [5.113, 2.55, -3.615], [5.109, 0.004, -3.614], [2.555, 3.832, -2.71], [2.555, 1.278, -2.71], [5.11, 3.832, -2.71], [5.11, 1.278, -2.71], [3.832, 1.278, -1.807], [3.832, 3.832, -1.807], [1.278, 1.278, -1.807], [1.278, 3.832, -1.807], [3.832, 2.555, -0.903], [3.832, 5.11, -0.903], [1.278, 2.555, -0.903], [1.278, 5.11, -0.903], [0.0, 0.0, 0.0], [0.0, 2.555, 0.0], [2.555, 0.0, 0.0], [2.555, 2.555, 0.0], [0.0, 1.278, 0.903], [0.0, 3.832, 0.903], [2.555, 1.278, 0.903], [2.555, 3.832, 0.903], [1.278, 3.832, 1.807], [1.278, 1.278, 1.807], [3.832, 3.832, 1.807], [3.832, 1.278, 1.807], [1.278, 5.11, 2.71], [1.278, 2.555, 2.71], [3.832, 5.11, 2.71], [3.832, 2.555, 2.71], [2.551, 2.558, 3.612], [2.55, 0.003, 3.609], [0.008, 2.555, 3.606], [0.006, 0.008, 3.609], [0.013, 3.838, 4.502], [2.553, 3.843, 4.514], [2.553, 1.274, 4.52], [0.008, 1.28, 4.528], [3.853, 3.843, 5.381], [1.268, 3.838, 5.414], [3.826, 1.268, 5.417], [1.294, 1.278, 5.445], [3.82, 2.568, 6.271], [1.268, 2.571, 6.323], [3.863, 5.096, 6.32], [1.298, 5.103, 6.367], [2.594, 4.839, 7.153], [2.558, 2.802, 7.142], [5.054, 2.565, 7.189], [0.043, 5.103, 7.332], [5.045, 1.322, 8.123], [5.043, 3.787, 8.151], [3.239, 1.267, 8.858], [3.269, 3.844, 8.988], [0.859, 2.535, 9.254], [2.243, 0.018, 11.202], [2.376, 2.573, 11.43], [4.854, 1.286, 11.484], [4.881, 3.841, 11.503], [3.775, 2.568, 13.745], [1.206, 3.851, 13.736], [1.211, 1.296, 13.748], [3.728, 0.012, 13.718], [0.085, 0.017, 16.024], [2.661, 1.283, 16.069], [2.626, 3.841, 16.026], [0.09, 2.572, 16.061]]}}], "notes_on_the_results": {"notes": ["the search could add or remove atoms at the chemical potentials given, as if from a reservoir, and the interface energy includes what that gained; had the two crystals been their only source, with pure elements left over, the same cells would give 3.65 J/m², or less if those elements reacted in turn"]}, "run_times": ["structure search with the learned potential PET-MAD, 4 runs (103 to 190 atoms): 514 to 1,410 s each on 16 vCPUs (AMD EPYC).", "r²SCAN relaxation in our DFT code (103 atoms): 338 s on 16 vCPUs (Intel Xeon).", "r²SCAN single point in our DFT code (103 atoms): 302 s on 16 vCPUs (Intel Xeon)."]}